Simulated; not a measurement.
{"material": "amorphous Si₅₆Mg₄₄ oxide", "family": "silicate glasses and oxynitrides", "design": {"base": "Si", "second": "Mg", "second_percent": 44, "third": null, "third_percent": 0, "fourth": null, "fourth_percent": 0, "nitrogen": 0}, "nominal_atomic_percent": {"Mg": 17.19, "O": 60.94, "Si": 21.88}, "method": "One cell of this glass, which learned potentials quenched from the melt and DFT then relaxed. One cell's values scatter about the glass's. Springs kept the hot anions from pairing. So fast a quench leaves more disorder than a real glass has, and the composition may really crystallise or unmix. VASP then calculated the cells in r²SCAN+rVV10 at one k-point, without spin. A cell counts as relaxed if no force is over 0.15 eV/Å. A learned potential proposes how the ions follow a strain or a field, and directions in which it slides are pinned. That can leave one cell's modulus a fifth too high. The moduli are Voigt's averages, an upper bound. Neighbours are counted within 1.32 times the cation's usual distance to its three nearest anions, and their means are over the cations. The mean bond length averages each kind of bond's median. The formation energy is from the elements' crystals and molecules, whose runs had their own cutoff and k-meshes, with no correction. The electrons' responses are plain r²SCAN's. The spectrum is of independent electrons on a finer mesh, with the empty bands raised by HSE06's shift. Tauc's line is fitted where α is 30,000 to 200,000 per cm, and no gap is given where it ends well below the cells' lowest transitions. The index is at 633 nm, from ε∞ in a finite field, with that spectrum's dispersion.", "check_against_measurements": {"summary": "Against measurements on dense films and bulk glasses of oxides and oxynitrides, this method's mean error, and its root-mean-square error in a change, were: density 1% low and 5% (45 cases); Young's modulus 18% low and 21% (29 cases); index 1% high and 3% (34 cases); dielectric constant κ 3% low and 37% (76 cases); Tauc gap 13% low and 23% (31 cases, and 1 with no value). Over amorphous materials of all sorts, they were 1% high and 2% for 50 bond lengths, and 1% high and 13% for 53 coordination numbers. No formation energy or thermal conductivity was compared.", "properties": {"density": {"bar": "met", "least_change_taken_as_resolved": "12%"}, "Young's modulus": {"bar": "missed, with an error in a change of 21% (23% among films), against a bar of 11% and 64% for predicting no change", "least_change_taken_as_resolved": "26%"}, "refractive index": {"bar": "missed, with an error in a change of 4.1% among films, against a bar of 3.5% and 19% for predicting no change", "least_change_taken_as_resolved": "7%"}, "dielectric constant κ": {"bar": "missed, with an error in a change of 37% (45% among films), against a bar of 15% and 90% for predicting no change", "least_change_taken_as_resolved": "57%"}, "Tauc gap": {"bar": "missed, with an error in a change of 23%, against a bar of 9% and 39% for predicting no change", "least_change_taken_as_resolved": "26%"}, "mean bond length": {"bar": "missed, with an error in a change of 2.7% among films, against a bar of 2% and 22% for predicting no change", "least_change_taken_as_resolved": "4%"}, "mean coordination number": {"bar": "missed, with an error in a change of 13% (15% among films), against a bar of 10% and 69% for predicting no change", "least_change_taken_as_resolved": "17%"}}}, "atoms_in_the_cell": {"Mg": 17, "O": 61, "Si": 22}, "density_g_per_cm3": 2.799, "youngs_modulus_gpa": 100.759, "mean_coordination": 4.359, "mean_bond_length_angstrom": 1.821, "formation_energy_ev_per_atom": -2.969, "static_dielectric_constant": 6.651, "refractive_index": 1.595, "tauc_gap_ev": 5.798, "bulk_modulus_gpa": 73.36, "shear_modulus_gpa": 39.635, "electronic_dielectric_constant": 2.509, "hse06_gap_between_levels_at_gamma_ev": 5.299, "failures": [], "structure_from_the_learned_potential": {"cubic_cell_side_angstrom": 10.621, "positions_angstrom": {"Mg": [[5.513, 2.908, 0.635], [9.695, 2.706, 8.021], [0.236, 7.992, 7.346], [7.825, 4.781, 8.989], [3.986, 8.461, 1.073], [3.472, 3.713, 4.695], [0.981, 9.188, 4.307], [3.667, 0.274, 5.974], [8.998, 7.137, 2.572], [8.329, 10.031, 3.9], [9.948, 2.497, 4.555], [0.444, 5.114, 4.344], [5.938, 6.069, 10.387], [5.962, 6.209, 3.814], [5.461, 0.319, 3.467], [5.17, 0.586, 8.594], [2.155, 9.927, 9.129]], "O": [[4.038, 7.133, 5.222], [9.29, 7.212, 6.62], [7.482, 5.798, 2.515], [4.517, 1.928, 4.982], [6.724, 10.531, 4.973], [9.387, 4.317, 4.946], [0.22, 6.547, 2.906], [0.965, 3.709, 0.936], [8.316, 3.99, 7.303], [1.509, 8.008, 8.905], [8.35, 8.171, 0.976], [1.023, 1.344, 2.061], [2.183, 5.154, 5.269], [0.849, 3.32, 3.662], [6.349, 1.784, 9.887], [4.815, 7.658, 2.826], [9.705, 4.036, 9.536], [4.739, 4.077, 6.316], [7.788, 10.1, 7.318], [7.794, 6.648, 9.519], [6.838, 9.785, 2.348], [1.448, 5.419, 9.706], [3.386, 5.979, 7.458], [2.054, 7.483, 0.818], [0.93, 10.405, 10.509], [10.356, 1.817, 6.358], [2.964, 0.957, 8.121], [4.075, 9.753, 4.351], [5.857, 1.873, 7.314], [6.83, 2.994, 2.242], [5.765, 7.96, 0.453], [3.25, 1.922, 10.545], [4.722, 4.746, 3.525], [9.078, 3.665, 2.023], [10.561, 10.13, 7.57], [10.277, 6.943, 10.589], [4.067, 10.09, 10.141], [2.542, 5.611, 2.393], [3.616, 3.561, 8.587], [3.062, 3.16, 2.462], [6.719, 8.127, 6.141], [5.691, 5.195, 8.63], [7.149, 10.019, 10.283], [2.826, 10.217, 1.659], [9.291, 8.801, 9.13], [8.862, 0.961, 9.045], [7.318, 5.829, 5.412], [6.942, 3.234, 5.215], [0.347, 9.44, 2.428], [2.345, 8.028, 3.4], [4.955, 1.11, 1.65], [4.595, 4.729, 0.827], [1.588, 7.614, 6.032], [1.738, 0.024, 5.644], [8.384, 7.958, 4.176], [5.079, 9.954, 7.076], [7.134, 4.469, 0.22], [8.746, 1.392, 3.505], [8.477, 1.315, 0.913], [9.982, 10.086, 5.05], [1.185, 2.81, 9.055]], "Si": [[9.05, 10.131, 8.27], [0.227, 0.301, 6.112], [6.497, 9.726, 6.345], [7.633, 4.42, 1.733], [3.792, 0.565, 0.711], [2.743, 2.294, 9.007], [2.742, 6.479, 6.037], [3.903, 8.212, 4.011], [1.202, 6.976, 10.08], [1.441, 2.879, 2.24], [7.65, 0.944, 10.216], [8.87, 7.603, 10.128], [8.318, 2.208, 2.232], [1.126, 10.441, 1.459], [1.677, 6.946, 2.368], [0.597, 4.044, 10.027], [4.416, 4.749, 7.799], [8.006, 4.354, 5.77], [6.896, 9.011, 0.955], [5.615, 2.656, 5.995], [3.816, 4.633, 2.209], [8.052, 7.336, 5.648]]}}, "structure_relaxed_by_dft": {"cubic_cell_side_angstrom": 10.599, "positions_angstrom": {"Mg": [[5.505, 2.917, 0.627], [9.678, 2.712, 8.007], [0.24, 7.967, 7.329], [7.789, 4.759, 8.974], [3.975, 8.452, 1.06], [3.464, 3.693, 4.675], [0.971, 9.157, 4.295], [3.66, 0.281, 5.962], [8.986, 7.133, 2.573], [8.305, 10.017, 3.898], [9.933, 2.49, 4.56], [0.452, 5.101, 4.336], [5.929, 6.065, 10.367], [5.943, 6.198, 3.809], [5.446, 0.35, 3.468], [5.158, 0.585, 8.585], [2.161, 9.896, 9.09]], "O": [[4.038, 7.117, 5.213], [9.263, 7.197, 6.624], [7.469, 5.796, 2.516], [4.514, 1.922, 4.961], [6.71, 10.522, 4.971], [9.372, 4.316, 4.931], [0.219, 6.538, 2.918], [0.957, 3.693, 0.94], [8.301, 3.987, 7.287], [1.512, 7.985, 8.88], [8.329, 8.163, 0.982], [1.011, 1.324, 2.06], [2.186, 5.133, 5.265], [0.858, 3.302, 3.665], [6.334, 1.793, 9.861], [4.817, 7.636, 2.817], [9.664, 4.031, 9.531], [4.734, 4.067, 6.299], [7.773, 10.072, 7.313], [7.777, 6.627, 9.513], [6.818, 9.788, 2.348], [1.448, 5.397, 9.684], [3.379, 5.978, 7.454], [2.06, 7.464, 0.813], [0.936, 10.38, 10.47], [10.347, 1.816, 6.358], [2.953, 0.954, 8.092], [4.083, 9.742, 4.345], [5.856, 1.858, 7.296], [6.819, 2.984, 2.247], [5.75, 7.951, 0.449], [3.227, 1.918, 10.516], [4.717, 4.731, 3.512], [9.07, 3.665, 2.024], [10.545, 10.094, 7.552], [10.261, 6.922, 10.583], [4.062, 10.074, 10.116], [2.528, 5.598, 2.392], [3.599, 3.555, 8.561], [3.059, 3.146, 2.448], [6.689, 8.11, 6.128], [5.687, 5.175, 8.615], [7.131, 10.007, 10.258], [2.816, 10.187, 1.653], [9.281, 8.784, 9.127], [8.852, 0.968, 9.019], [7.294, 5.819, 5.401], [6.937, 3.225, 5.193], [0.339, 9.386, 2.408], [2.35, 8.019, 3.392], [4.939, 1.122, 1.648], [4.575, 4.731, 0.81], [1.581, 7.6, 6.004], [1.742, 0.013, 5.631], [8.366, 7.953, 4.174], [5.057, 9.934, 7.075], [7.106, 4.451, 0.228], [8.744, 1.386, 3.504], [8.468, 1.32, 0.906], [9.963, 10.071, 5.033], [1.163, 2.802, 9.026]], "Si": [[9.038, 10.108, 8.259], [0.234, 0.297, 6.104], [6.476, 9.712, 6.342], [7.62, 4.414, 1.739], [3.779, 0.57, 0.711], [2.722, 2.29, 8.979], [2.741, 6.466, 6.026], [3.907, 8.202, 4.003], [1.205, 6.954, 10.058], [1.439, 2.857, 2.237], [7.639, 0.952, 10.189], [8.854, 7.585, 10.118], [8.311, 2.202, 2.232], [1.116, 10.403, 1.448], [1.672, 6.94, 2.366], [0.584, 4.031, 10.013], [4.407, 4.741, 7.78], [7.99, 4.35, 5.753], [6.877, 9.006, 0.956], [5.613, 2.647, 5.976], [3.803, 4.626, 2.199], [8.029, 7.326, 5.643]]}}, "run_times": ["melt and quench on the learned potential PET-MAD-S 1.6, 4 runs (100 to 102 atoms): 5,545 to 8,483 s each on 4 vCPUs (AMD EPYC).", "r²SCAN+rVV10 relaxation in VASP, 6 runs (100 to 102 atoms): 176 to 380 s each on 16 vCPUs (AMD EPYC, Intel Xeon).", "r²SCAN response to a field in VASP, 4 runs (100 to 102 atoms): 660 to 956 s each on 16 vCPUs (AMD EPYC).", "r²SCAN+rVV10 force constants in VASP, 4 runs (100 to 102 atoms): 433 to 696 s each on 16 vCPUs (AMD EPYC, Intel Xeon).", "r²SCAN+rVV10 elastic constants in VASP, 6 runs (100 to 102 atoms): 615 to 2,282 s each on 16 vCPUs (AMD EPYC, Intel Xeon).", "HSE06 levels in VASP, 4 runs (100 to 102 atoms): 110 to 140 s each on 16 vCPUs (AMD EPYC, Intel Xeon).", "r²SCAN optical spectrum in VASP, 4 runs (100 to 102 atoms): 346 to 612 s each on 16 vCPUs (AMD EPYC, Intel Xeon).", "melt and quench on the learned potential PET-MAD-S 1.6 (with VASP's single points, to correct its pressure), 2 runs (100 atoms): 5,163 to 6,474 s each on 4 vCPUs (AMD EPYC, Intel Xeon)."]}